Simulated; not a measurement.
{"series": "Core levels of the products of the adsorption of Hhfac on bare oxides", "what_changes": "the oxide", "about": "These values are gathered from the members' own records, and the series may have further members that aren't given here. A pair of members is compared in the methods that have both. The methods disagree on it if two put it in opposite orders, each by more than any stated margin, and it's otherwise too close to tell if one is within that margin. Signs are counted likewise. A percentage is null where the mean size is within the margin. Agreement between methods doesn't show that they're right.", "quantities": [{"quantity": "O 1s binding energy from the clean face's vacuum level, in eV", "methods_and_checks": ["Plane-wave PAW DFT in VASP 6.6.1, as the difference of total energies with and without a core hole, corrected on a surface for the hole's periodic images. Each functional takes the same structure, which r²SCAN+rVV10 in our DFT code relaxed, mostly from a learned potential's proposal. Each element's binding energies are tied to one measured line, so the functionals' agreement on their size shows little, and it's their changes between members that test them. The runs have a frozen core, and on our test molecules r²SCAN's 2p shifts of Al, Si, P and S were on average 6 to 7% larger than all-electron PySCF's, by up to 0.6 eV, and some metals' were off by as large a share or more. A small shift whose initial- and final-state parts nearly cancel can be off by a larger one. A member with unlike atoms of an element gives the sort that its note names. Unless the quantity names an element, that atom can be of another element from one member to the next, as the one that binds comes first. Outside metals each face has its own zero, its vacuum level, so a change of binding energy between faces includes that of their potentials, and spectra wouldn't show it as it stands. Members can differ in their site and coverage, and their own records have the known errors."], "members": [{"member": "bare MgO(100)", "note": "1s of O in C5HF6O2, bonded to C, and to Mg of the surface; its own record has a doubt; its sort is unchecked against measurements. Its energy was slow to settle, probably as electrons drifted into a level that the hole pulls down, so every functional's value may include some or all of that transfer.", "r²SCAN": 536.42, "HSE06": 536.37, "PBEsol": 536.42}, {"member": "bare α-Al₂O₃(0001)", "note": "1s of O in C5HF6O2, bonded to C, and to Al of the surface; its own record has a doubt; its sort is unchecked against measurements. Its energy was slow to settle, probably as electrons drifted into a level that the hole pulls down, so every functional's value may include some or all of that transfer. Its values, but for PBEsol's, are from a second start, which stops sooner, with less transfer of electrons, and where a transfer is real the first may be the better.", "HSE06": 538.45, "PBEsol": 538.46}, {"member": "bare anatase TiO₂(101)", "note": "1s of O in C5HF6O2, bonded to C, and to Ti of the surface; its sort is unchecked against measurements", "r²SCAN": 537.36, "HSE06": 537.34, "PBEsol": 537.36}, {"member": "bare Cu₂O(111)", "note": "1s of O in C5HF6O2, bonded to C, and to Cu of the surface; its own record has a doubt; its sort is unchecked against measurements. Its energy was slow to settle, probably as electrons drifted into a level that the hole pulls down, so every functional's value may include some or all of that transfer. Its values, but for PBEsol's, are from a second start, which stops sooner, with less transfer of electrons, and where a transfer is real the first may be the better.", "HSE06": 537.4, "PBEsol": 537.38}, {"member": "bare wurtzite ZnO(10-10)", "note": "1s of O in C5HF6O2, bonded to C, and to Zn of the surface; its sort is unchecked against measurements", "r²SCAN": 537.3, "HSE06": 537.29, "PBEsol": 537.26}, {"member": "bare β-Ga₂O₃(010)", "note": "1s of O in C5HF6O2, bonded to C, and to Ga of the surface; its sort is unchecked against measurements", "r²SCAN": 537.44, "HSE06": 537.4, "PBEsol": 537.48}, {"member": "bare bixbyite Y₂O₃(111)", "note": "1s of O in C5HF6O2, bonded to C, and to 2 Y of the surface; its own record has a doubt; its sort is unchecked against measurements. Its energy was slow to settle, probably as electrons drifted into a level that the hole pulls down, so every functional's value may include some or all of that transfer. Its values, but for PBEsol's, are from a second start, which stops sooner, with less transfer of electrons, and where a transfer is real the first may be the better.", "PBEsol": 537.38}, {"member": "bare monoclinic ZrO₂(-111)", "note": "1s of O in C5HF6O2, bonded to C, and to Zr of the surface; its sort is unchecked against measurements", "r²SCAN": 537.44, "HSE06": 537.4, "PBEsol": 537.45}, {"member": "bare rutile SnO₂(110)", "note": "1s of O in C5HF6O2, bonded to C, and to Sn of the surface; its sort is unchecked against measurements", "r²SCAN": 538.24, "HSE06": 538.3, "PBEsol": 538.06}, {"member": "bare monoclinic HfO₂(-111)", "note": "1s of O in C5HF6O2, bonded to C, and to Hf of the surface; its own record has a doubt; its sort is unchecked against measurements. Its energy was slow to settle, probably as electrons drifted into a level that the hole pulls down, so every functional's value may include some or all of that transfer.", "r²SCAN": 537.41, "HSE06": 537.38, "PBEsol": 537.42}]}, {"quantity": "shift from free Hhfac's O bonded to C, in eV", "methods_and_checks": ["Plane-wave PAW DFT in VASP 6.6.1, as the difference of total energies with and without a core hole, corrected on a surface for the hole's periodic images. Each functional takes the same structure, which r²SCAN+rVV10 in our DFT code relaxed, mostly from a learned potential's proposal. Each element's binding energies are tied to one measured line, so the functionals' agreement on their size shows little, and it's their changes between members that test them. The runs have a frozen core, and on our test molecules r²SCAN's 2p shifts of Al, Si, P and S were on average 6 to 7% larger than all-electron PySCF's, by up to 0.6 eV, and some metals' were off by as large a share or more. A small shift whose initial- and final-state parts nearly cancel can be off by a larger one. A member with unlike atoms of an element gives the sort that its note names. Unless the quantity names an element, that atom can be of another element from one member to the next, as the one that binds comes first. Outside metals each face has its own zero, its vacuum level, so a change of binding energy between faces includes that of their potentials, and spectra wouldn't show it as it stands. Members can differ in their site and coverage, and their own records have the known errors."], "members": [{"member": "bare MgO(100)", "note": "1s of O in C5HF6O2, bonded to C, and to Mg of the surface; counted from free Hhfac's O bonded to C; its own record has a doubt; its sort is unchecked against measurements. Its energy was slow to settle, probably as electrons drifted into a level that the hole pulls down, so every functional's value may include some or all of that transfer.", "r²SCAN": -2.49, "HSE06": -2.54, "PBEsol": -2.53}, {"member": "bare α-Al₂O₃(0001)", "note": "1s of O in C5HF6O2, bonded to C, and to Al of the surface; counted from free Hhfac's O bonded to C; its own record has a doubt; its sort is unchecked against measurements. Its energy was slow to settle, probably as electrons drifted into a level that the hole pulls down, so every functional's value may include some or all of that transfer. Its values, but for PBEsol's, are from a second start, which stops sooner, with less transfer of electrons, and where a transfer is real the first may be the better.", "HSE06": -0.46, "PBEsol": -0.48}, {"member": "bare anatase TiO₂(101)", "note": "1s of O in C5HF6O2, bonded to C, and to Ti of the surface; counted from free Hhfac's O bonded to C; its sort is unchecked against measurements", "HSE06": -1.57, "PBEsol": -1.58}, {"member": "bare Cu₂O(111)", "note": "1s of O in C5HF6O2, bonded to C, and to Cu of the surface; counted from free Hhfac's O bonded to C; its own record has a doubt; its sort is unchecked against measurements. Its energy was slow to settle, probably as electrons drifted into a level that the hole pulls down, so every functional's value may include some or all of that transfer. Its values, but for PBEsol's, are from a second start, which stops sooner, with less transfer of electrons, and where a transfer is real the first may be the better.", "HSE06": -1.51, "PBEsol": -1.56}, {"member": "bare wurtzite ZnO(10-10)", "note": "1s of O in C5HF6O2, bonded to C, and to Zn of the surface; counted from free Hhfac's O bonded to C; its sort is unchecked against measurements", "r²SCAN": -1.6, "HSE06": -1.62, "PBEsol": -1.68}, {"member": "bare β-Ga₂O₃(010)", "note": "1s of O in C5HF6O2, bonded to C, and to Ga of the surface; counted from free Hhfac's O bonded to C; its sort is unchecked against measurements", "HSE06": -1.51}, {"member": "bare bixbyite Y₂O₃(111)", "note": "1s of O in C5HF6O2, bonded to C, and to 2 Y of the surface; counted from free Hhfac's O bonded to C; its own record has a doubt; its sort is unchecked against measurements. Its energy was slow to settle, probably as electrons drifted into a level that the hole pulls down, so every functional's value may include some or all of that transfer. Its values, but for PBEsol's, are from a second start, which stops sooner, with less transfer of electrons, and where a transfer is real the first may be the better.", "HSE06": -1.48, "PBEsol": -1.56}, {"member": "bare monoclinic ZrO₂(-111)", "note": "1s of O in C5HF6O2, bonded to C, and to Zr of the surface; counted from free Hhfac's O bonded to C; its sort is unchecked against measurements", "HSE06": -1.51, "PBEsol": -1.5}, {"member": "bare rutile SnO₂(110)", "note": "1s of O in C5HF6O2, bonded to C, and to Sn of the surface; counted from free Hhfac's O bonded to C; its sort is unchecked against measurements", "r²SCAN": -0.67, "HSE06": -0.61}, {"member": "bare monoclinic HfO₂(-111)", "note": "1s of O in C5HF6O2, bonded to C, and to Hf of the surface; counted from free Hhfac's O bonded to C; its own record has a doubt; its sort is unchecked against measurements. Its energy was slow to settle, probably as electrons drifted into a level that the hole pulls down, so every functional's value may include some or all of that transfer.", "r²SCAN": -1.49, "HSE06": -1.53, "PBEsol": -1.52}]}, {"quantity": "F 1s binding energy from the clean face's vacuum level, in eV", "methods_and_checks": ["Plane-wave PAW DFT in VASP 6.6.1, as the difference of total energies with and without a core hole, corrected on a surface for the hole's periodic images. Each functional takes the same structure, which r²SCAN+rVV10 in our DFT code relaxed, mostly from a learned potential's proposal. Each element's binding energies are tied to one measured line, so the functionals' agreement on their size shows little, and it's their changes between members that test them. The runs have a frozen core, and on our test molecules r²SCAN's 2p shifts of Al, Si, P and S were on average 6 to 7% larger than all-electron PySCF's, by up to 0.6 eV, and some metals' were off by as large a share or more. A small shift whose initial- and final-state parts nearly cancel can be off by a larger one. A member with unlike atoms of an element gives the sort that its note names. Unless the quantity names an element, that atom can be of another element from one member to the next, as the one that binds comes first. Outside metals each face has its own zero, its vacuum level, so a change of binding energy between faces includes that of their potentials, and spectra wouldn't show it as it stands. Members can differ in their site and coverage, and their own records have the known errors."], "members": [{"member": "bare MgO(100)", "note": "1s of F in C5HF6O2, bonded to C; its sort is unchecked against measurements", "r²SCAN": 693.02, "HSE06": 693.03, "PBEsol": 692.93}, {"member": "bare α-Al₂O₃(0001)", "note": "1s of F in C5HF6O2, bonded to C; its sort is unchecked against measurements", "r²SCAN": 693.8, "HSE06": 693.83, "PBEsol": 693.72}, {"member": "bare anatase TiO₂(101)", "note": "1s of F in C5HF6O2, bonded to C; its sort is unchecked against measurements", "r²SCAN": 693.41, "HSE06": 693.48, "PBEsol": 693.35}, {"member": "bare Cu₂O(111)", "note": "1s of F in C5HF6O2, bonded to C; its own record has a doubt; its sort is unchecked against measurements. Its energy was slow to settle, probably as electrons drifted into a level that the hole pulls down, so every functional's value may include some or all of that transfer.", "r²SCAN": 693.02, "HSE06": 693.25, "PBEsol": 693.0}, {"member": "bare wurtzite ZnO(10-10)", "note": "1s of F in C5HF6O2, bonded to C; its sort is unchecked against measurements", "r²SCAN": 693.03, "HSE06": 693.13, "PBEsol": 692.91}, {"member": "bare β-Ga₂O₃(010)", "note": "1s of F in C5HF6O2, bonded to C; the mean of 3 at 693.31 and 3 at 694.24 in r²SCAN; its sort is unchecked against measurements", "r²SCAN": 693.77, "HSE06": 693.82, "PBEsol": 693.71}, {"member": "bare bixbyite Y₂O₃(111)", "note": "1s of F in C5HF6O2, bonded to C, and to Y of the surface; its sort is unchecked against measurements", "r²SCAN": 693.75, "HSE06": 693.84, "PBEsol": 693.61}, {"member": "bare monoclinic ZrO₂(-111)", "note": "1s of F in C5HF6O2, bonded to C; its sort is unchecked against measurements", "r²SCAN": 693.26, "HSE06": 693.32, "PBEsol": 693.17}, {"member": "bare rutile SnO₂(110)", "note": "1s of F in C5HF6O2, bonded to C; its sort is unchecked against measurements", "r²SCAN": 693.73, "HSE06": 693.86, "PBEsol": 693.55}, {"member": "bare monoclinic HfO₂(-111)", "note": "1s of F in C5HF6O2, bonded to C, and to Hf of the surface; its sort is unchecked against measurements", "r²SCAN": 693.75, "HSE06": 693.77, "PBEsol": 693.64}], "agreement": {"margin": 0.1, "all methods": {"on_each_member's_sign": {"agree": 10, "disagree": 0}, "on_each_pair's_order": {"agree": 31, "disagree": 0, "too_close_to_tell": 14}}, "HSE06 against r²SCAN": {"on_each_member's_sign": {"agree": 10, "disagree": 0}, "on_each_pair's_order": {"agree": 31, "disagree": 0, "too_close_to_tell": 14}, "mean_difference": 0.079, "mean_absolute_difference_as_percent_of_the_mean_size": 0.0, "mean_absolute_difference_in_changes_between_members_as_percent_of_their_mean_size": 18.3}, "PBEsol against r²SCAN": {"on_each_member's_sign": {"agree": 10, "disagree": 0}, "on_each_pair's_order": {"agree": 32, "disagree": 0, "too_close_to_tell": 13}, "mean_difference": -0.095, "mean_absolute_difference_as_percent_of_the_mean_size": 0.0, "mean_absolute_difference_in_changes_between_members_as_percent_of_their_mean_size": 13.5}}}, {"quantity": "shift from free Hhfac's F bonded to C, in eV", "methods_and_checks": ["Plane-wave PAW DFT in VASP 6.6.1, as the difference of total energies with and without a core hole, corrected on a surface for the hole's periodic images. Each functional takes the same structure, which r²SCAN+rVV10 in our DFT code relaxed, mostly from a learned potential's proposal. Each element's binding energies are tied to one measured line, so the functionals' agreement on their size shows little, and it's their changes between members that test them. The runs have a frozen core, and on our test molecules r²SCAN's 2p shifts of Al, Si, P and S were on average 6 to 7% larger than all-electron PySCF's, by up to 0.6 eV, and some metals' were off by as large a share or more. A small shift whose initial- and final-state parts nearly cancel can be off by a larger one. A member with unlike atoms of an element gives the sort that its note names. Unless the quantity names an element, that atom can be of another element from one member to the next, as the one that binds comes first. Outside metals each face has its own zero, its vacuum level, so a change of binding energy between faces includes that of their potentials, and spectra wouldn't show it as it stands. Members can differ in their site and coverage, and their own records have the known errors."], "members": [{"member": "bare MgO(100)", "note": "1s of F in C5HF6O2, bonded to C; counted from free Hhfac's F bonded to C (the mean of 6 such atoms, at 694.49 eV in r²SCAN, which lie from 694.41 to 694.63); its sort is unchecked against measurements", "HSE06": -1.5, "PBEsol": -1.51}, {"member": "bare α-Al₂O₃(0001)", "note": "1s of F in C5HF6O2, bonded to C; counted from free Hhfac's F bonded to C (the mean of 6 such atoms, at 694.49 eV in r²SCAN, which lie from 694.41 to 694.63); its sort is unchecked against measurements", "r²SCAN": -0.69, "HSE06": -0.71, "PBEsol": -0.72}, {"member": "bare anatase TiO₂(101)", "note": "1s of F in C5HF6O2, bonded to C; counted from free Hhfac's F bonded to C (the mean of 6 such atoms, at 694.49 eV in r²SCAN, which lie from 694.41 to 694.63); its sort is unchecked against measurements", "r²SCAN": -1.07, "HSE06": -1.05, "PBEsol": -1.1}, {"member": "bare Cu₂O(111)", "note": "1s of F in C5HF6O2, bonded to C; counted from free Hhfac's F bonded to C (the mean of 6 such atoms, at 694.49 eV in r²SCAN, which lie from 694.41 to 694.63); its own record has a doubt; its sort is unchecked against measurements. Its energy was slow to settle, probably as electrons drifted into a level that the hole pulls down, so every functional's value may include some or all of that transfer.", "HSE06": -1.28, "PBEsol": -1.45}, {"member": "bare wurtzite ZnO(10-10)", "note": "1s of F in C5HF6O2, bonded to C; counted from free Hhfac's F bonded to C (the mean of 6 such atoms, at 694.49 eV in r²SCAN, which lie from 694.41 to 694.63); its sort is unchecked against measurements", "r²SCAN": -1.45, "HSE06": -1.4, "PBEsol": -1.54}, {"member": "bare β-Ga₂O₃(010)", "note": "1s of F in C5HF6O2, bonded to C; the mean of 3 at -1.18 and 3 at -0.25 in r²SCAN; counted from free Hhfac's F bonded to C (the mean of 6 such atoms, at 694.49 eV in r²SCAN, which lie from 694.41 to 694.63); its sort is unchecked against measurements", "r²SCAN": -0.72, "HSE06": -0.72, "PBEsol": -0.74}, {"member": "bare bixbyite Y₂O₃(111)", "note": "1s of F in C5HF6O2, bonded to C, and to Y of the surface; counted from free Hhfac's F bonded to C (the mean of 6 such atoms, at 694.49 eV in r²SCAN, which lie from 694.41 to 694.63); its sort is unchecked against measurements", "r²SCAN": -0.74, "HSE06": -0.69, "PBEsol": -0.84}, {"member": "bare monoclinic ZrO₂(-111)", "note": "1s of F in C5HF6O2, bonded to C; counted from free Hhfac's F bonded to C (the mean of 6 such atoms, at 694.49 eV in r²SCAN, which lie from 694.41 to 694.63); its sort is unchecked against measurements", "r²SCAN": -1.22, "HSE06": -1.21, "PBEsol": -1.28}, {"member": "bare rutile SnO₂(110)", "note": "1s of F in C5HF6O2, bonded to C; counted from free Hhfac's F bonded to C (the mean of 6 such atoms, at 694.49 eV in r²SCAN, which lie from 694.41 to 694.63); its sort is unchecked against measurements", "r²SCAN": -0.75, "HSE06": -0.67, "PBEsol": -0.9}, {"member": "bare monoclinic HfO₂(-111)", "note": "1s of F in C5HF6O2, bonded to C, and to Hf of the surface; counted from free Hhfac's F bonded to C (the mean of 6 such atoms, at 694.49 eV in r²SCAN, which lie from 694.41 to 694.63); its sort is unchecked against measurements", "r²SCAN": -0.74, "HSE06": -0.76, "PBEsol": -0.81}]}, {"quantity": "C 1s binding energy from the clean face's vacuum level, in eV", "methods_and_checks": ["Plane-wave PAW DFT in VASP 6.6.1, as the difference of total energies with and without a core hole, corrected on a surface for the hole's periodic images. Each functional takes the same structure, which r²SCAN+rVV10 in our DFT code relaxed, mostly from a learned potential's proposal. Each element's binding energies are tied to one measured line, so the functionals' agreement on their size shows little, and it's their changes between members that test them. The runs have a frozen core, and on our test molecules r²SCAN's 2p shifts of Al, Si, P and S were on average 6 to 7% larger than all-electron PySCF's, by up to 0.6 eV, and some metals' were off by as large a share or more. A small shift whose initial- and final-state parts nearly cancel can be off by a larger one. A member with unlike atoms of an element gives the sort that its note names. Unless the quantity names an element, that atom can be of another element from one member to the next, as the one that binds comes first. Outside metals each face has its own zero, its vacuum level, so a change of binding energy between faces includes that of their potentials, and spectra wouldn't show it as it stands. Members can differ in their site and coverage, and their own records have the known errors."], "members": [{"member": "bare MgO(100)", "note": "1s of C in C5HF6O2, bonded to O and 2 C; its own record has a doubt; its sort is unchecked against measurements. Its energy was slow to settle, probably as electrons drifted into a level that the hole pulls down, so every functional's value may include some or all of that transfer. Its values, but for PBEsol's, are from a second start, which stops sooner, with less transfer of electrons, and where a transfer is real the first may be the better.", "r²SCAN": 292.23, "HSE06": 292.5, "PBEsol": 292.07}, {"member": "bare anatase TiO₂(101)", "note": "1s of C in C5HF6O2, bonded to O and 2 C; its own record has a doubt; its sort is unchecked against measurements. Its energy was slow to settle, probably as electrons drifted into a level that the hole pulls down, so every functional's value may include some or all of that transfer.", "r²SCAN": 292.91, "HSE06": 293.17, "PBEsol": 292.77}, {"member": "bare Cu₂O(111)", "note": "1s of C in C5HF6O2, bonded to O and 2 C; its own record has a doubt; its sort is unchecked against measurements. Its energy was slow to settle, probably as electrons drifted into a level that the hole pulls down, so every functional's value may include some or all of that transfer.", "r²SCAN": 291.37, "HSE06": 292.08, "PBEsol": 291.34}, {"member": "bare wurtzite ZnO(10-10)", "note": "1s of C in C5HF6O2, bonded to O and 2 C; its own record has a doubt; its sort is unchecked against measurements. Its energy was slow to settle, probably as electrons drifted into a level that the hole pulls down, so every functional's value may include some or all of that transfer. Its values, but for PBEsol's, are from a second start, which stops sooner, with less transfer of electrons, and where a transfer is real the first may be the better.", "r²SCAN": 292.46, "HSE06": 292.79, "PBEsol": 292.29}, {"member": "bare β-Ga₂O₃(010)", "note": "1s of C in C5HF6O2, bonded to O and 2 C, and to O of the surface; its sort is unchecked against measurements", "r²SCAN": 294.2, "HSE06": 294.38, "PBEsol": 294.12}, {"member": "bare monoclinic ZrO₂(-111)", "note": "1s of C in C5HF6O2, bonded to O and 2 C; its own record has a doubt; its sort is unchecked against measurements. Its energy was slow to settle, probably as electrons drifted into a level that the hole pulls down, so every functional's value may include some or all of that transfer.", "r²SCAN": 292.93, "HSE06": 293.27, "PBEsol": 292.8}, {"member": "bare rutile SnO₂(110)", "note": "1s of C in C5HF6O2, bonded to O and 2 C; its own record has a doubt; its sort is unchecked against measurements. Its energy was slow to settle, probably as electrons drifted into a level that the hole pulls down, so every functional's value may include some or all of that transfer.", "HSE06": 293.74, "PBEsol": 293.11}, {"member": "bare monoclinic HfO₂(-111)", "note": "1s of C in C5HF6O2, bonded to O and 2 C; its own record has a doubt; its sort is unchecked against measurements. Its energy was slow to settle, probably as electrons drifted into a level that the hole pulls down, so every functional's value may include some or all of that transfer.", "r²SCAN": 292.91, "HSE06": 293.24, "PBEsol": 292.81}]}, {"quantity": "shift from free Hhfac's C bonded to O and 2 C, in eV", "methods_and_checks": ["Plane-wave PAW DFT in VASP 6.6.1, as the difference of total energies with and without a core hole, corrected on a surface for the hole's periodic images. Each functional takes the same structure, which r²SCAN+rVV10 in our DFT code relaxed, mostly from a learned potential's proposal. Each element's binding energies are tied to one measured line, so the functionals' agreement on their size shows little, and it's their changes between members that test them. The runs have a frozen core, and on our test molecules r²SCAN's 2p shifts of Al, Si, P and S were on average 6 to 7% larger than all-electron PySCF's, by up to 0.6 eV, and some metals' were off by as large a share or more. A small shift whose initial- and final-state parts nearly cancel can be off by a larger one. A member with unlike atoms of an element gives the sort that its note names. Unless the quantity names an element, that atom can be of another element from one member to the next, as the one that binds comes first. Outside metals each face has its own zero, its vacuum level, so a change of binding energy between faces includes that of their potentials, and spectra wouldn't show it as it stands. Members can differ in their site and coverage, and their own records have the known errors."], "members": [{"member": "bare MgO(100)", "note": "1s of C in C5HF6O2, bonded to O and 2 C; counted from free Hhfac's C bonded to O and 2 C (the mean of 2 such atoms, at 294.40 eV in r²SCAN, which lie from 294.33 to 294.47); its own record has a doubt; its sort is unchecked against measurements. Its energy was slow to settle, probably as electrons drifted into a level that the hole pulls down, so every functional's value may include some or all of that transfer. Its values, but for PBEsol's, are from a second start, which stops sooner, with less transfer of electrons, and where a transfer is real the first may be the better.", "r²SCAN": -2.17, "HSE06": -2.11, "PBEsol": -2.24}, {"member": "bare anatase TiO₂(101)", "note": "1s of C in C5HF6O2, bonded to O and 2 C; counted from free Hhfac's C bonded to O and 2 C (the mean of 2 such atoms, at 294.40 eV in r²SCAN, which lie from 294.33 to 294.47); its own record has a doubt; its sort is unchecked against measurements. Its energy was slow to settle, probably as electrons drifted into a level that the hole pulls down, so every functional's value may include some or all of that transfer.", "r²SCAN": -1.49, "HSE06": -1.44, "PBEsol": -1.54}, {"member": "bare Cu₂O(111)", "note": "1s of C in C5HF6O2, bonded to O and 2 C; counted from free Hhfac's C bonded to O and 2 C (the mean of 2 such atoms, at 294.40 eV in r²SCAN, which lie from 294.33 to 294.47); its own record has a doubt; its sort is unchecked against measurements. Its energy was slow to settle, probably as electrons drifted into a level that the hole pulls down, so every functional's value may include some or all of that transfer.", "r²SCAN": -3.03, "HSE06": -2.53, "PBEsol": -2.97}, {"member": "bare wurtzite ZnO(10-10)", "note": "1s of C in C5HF6O2, bonded to O and 2 C; counted from free Hhfac's C bonded to O and 2 C (the mean of 2 such atoms, at 294.40 eV in r²SCAN, which lie from 294.33 to 294.47); its own record has a doubt; its sort is unchecked against measurements. Its energy was slow to settle, probably as electrons drifted into a level that the hole pulls down, so every functional's value may include some or all of that transfer. Its values, but for PBEsol's, are from a second start, which stops sooner, with less transfer of electrons, and where a transfer is real the first may be the better.", "r²SCAN": -1.94, "HSE06": -1.82, "PBEsol": -2.02}, {"member": "bare β-Ga₂O₃(010)", "note": "1s of C in C5HF6O2, bonded to O and 2 C, and to O of the surface; counted from free Hhfac's C bonded to O and 2 C (the mean of 2 such atoms, at 294.40 eV in r²SCAN, which lie from 294.33 to 294.47); its sort is unchecked against measurements", "r²SCAN": -0.2, "HSE06": -0.23, "PBEsol": -0.19}, {"member": "bare monoclinic ZrO₂(-111)", "note": "1s of C in C5HF6O2, bonded to O and 2 C; counted from free Hhfac's C bonded to O and 2 C (the mean of 2 such atoms, at 294.40 eV in r²SCAN, which lie from 294.33 to 294.47); its own record has a doubt; its sort is unchecked against measurements. Its energy was slow to settle, probably as electrons drifted into a level that the hole pulls down, so every functional's value may include some or all of that transfer.", "HSE06": -1.34, "PBEsol": -1.52}, {"member": "bare rutile SnO₂(110)", "note": "1s of C in C5HF6O2, bonded to O and 2 C; counted from free Hhfac's C bonded to O and 2 C (the mean of 2 such atoms, at 294.40 eV in r²SCAN, which lie from 294.33 to 294.47); its own record has a doubt; its sort is unchecked against measurements. Its energy was slow to settle, probably as electrons drifted into a level that the hole pulls down, so every functional's value may include some or all of that transfer.", "HSE06": -0.87, "PBEsol": -1.21}, {"member": "bare monoclinic HfO₂(-111)", "note": "1s of C in C5HF6O2, bonded to O and 2 C; counted from free Hhfac's C bonded to O and 2 C (the mean of 2 such atoms, at 294.40 eV in r²SCAN, which lie from 294.33 to 294.47); its own record has a doubt; its sort is unchecked against measurements. Its energy was slow to settle, probably as electrons drifted into a level that the hole pulls down, so every functional's value may include some or all of that transfer.", "r²SCAN": -1.48, "HSE06": -1.36, "PBEsol": -1.5}]}, {"quantity": "shift from free Hhfac's C bonded to 3 F and C, in eV", "methods_and_checks": ["Plane-wave PAW DFT in VASP 6.6.1, as the difference of total energies with and without a core hole, corrected on a surface for the hole's periodic images. Each functional takes the same structure, which r²SCAN+rVV10 in our DFT code relaxed, mostly from a learned potential's proposal. Each element's binding energies are tied to one measured line, so the functionals' agreement on their size shows little, and it's their changes between members that test them. The runs have a frozen core, and on our test molecules r²SCAN's 2p shifts of Al, Si, P and S were on average 6 to 7% larger than all-electron PySCF's, by up to 0.6 eV, and some metals' were off by as large a share or more. A small shift whose initial- and final-state parts nearly cancel can be off by a larger one. A member with unlike atoms of an element gives the sort that its note names. Unless the quantity names an element, that atom can be of another element from one member to the next, as the one that binds comes first. Outside metals each face has its own zero, its vacuum level, so a change of binding energy between faces includes that of their potentials, and spectra wouldn't show it as it stands. Members can differ in their site and coverage, and their own records have the known errors."], "members": [{"member": "bare MgO(100)", "note": "1s of C in C5HF6O2, bonded to 3 F and C; counted from free Hhfac's C bonded to 3 F and C (the mean of 2 such atoms, at 298.93 eV in r²SCAN, which lie from 298.76 to 299.11); its own record has a doubt; its sort is unchecked against measurements. Its energy was slow to settle, probably as electrons drifted into a level that the hole pulls down, so every functional's value may include some or all of that transfer.", "r²SCAN": -1.75, "HSE06": -1.75, "PBEsol": -1.79}, {"member": "bare α-Al₂O₃(0001)", "note": "1s of C in C5HF6O2, bonded to 3 F and C; counted from free Hhfac's C bonded to 3 F and C (the mean of 2 such atoms, at 298.93 eV in r²SCAN, which lie from 298.76 to 299.11); its own record has a doubt; its sort is unchecked against measurements. Its energy was slow to settle, probably as electrons drifted into a level that the hole pulls down, so every functional's value may include some or all of that transfer.", "HSE06": -0.88, "PBEsol": -0.92}, {"member": "bare anatase TiO₂(101)", "note": "1s of C in C5HF6O2, bonded to 3 F and C; counted from free Hhfac's C bonded to 3 F and C (the mean of 2 such atoms, at 298.93 eV in r²SCAN, which lie from 298.76 to 299.11); its sort is unchecked against measurements", "r²SCAN": -1.3, "HSE06": -1.27, "PBEsol": -1.32}, {"member": "bare Cu₂O(111)", "note": "1s of C in C5HF6O2, bonded to 3 F and C; counted from free Hhfac's C bonded to 3 F and C (the mean of 2 such atoms, at 298.93 eV in r²SCAN, which lie from 298.76 to 299.11); its own record has a doubt; its sort is unchecked against measurements. Its energy was slow to settle, probably as electrons drifted into a level that the hole pulls down, so every functional's value may include some or all of that transfer. Its values, but for PBEsol's, are from a second start, which stops sooner, with less transfer of electrons, and where a transfer is real the first may be the better.", "HSE06": -1.44, "PBEsol": -1.62}, {"member": "bare wurtzite ZnO(10-10)", "note": "1s of C in C5HF6O2, bonded to 3 F and C; counted from free Hhfac's C bonded to 3 F and C (the mean of 2 such atoms, at 298.93 eV in r²SCAN, which lie from 298.76 to 299.11); its sort is unchecked against measurements", "r²SCAN": -1.51, "HSE06": -1.44, "PBEsol": -1.57}, {"member": "bare β-Ga₂O₃(010)", "note": "1s of C in C5HF6O2, bonded to 3 F and C; the mean of 1 at -1.49 and 1 at -0.80 in r²SCAN; counted from free Hhfac's C bonded to 3 F and C (the mean of 2 such atoms, at 298.93 eV in r²SCAN, which lie from 298.76 to 299.11); its own record has a doubt; its sort is unchecked against measurements. At least one line's energy was slow to settle, probably as electrons drifted into a level that the hole pulls down, so every functional's value may include some or all of that transfer.", "HSE06": -1.12, "PBEsol": -1.16}, {"member": "bare bixbyite Y₂O₃(111)", "note": "1s of C in C5HF6O2, bonded to 3 F and C; counted from free Hhfac's C bonded to 3 F and C (the mean of 2 such atoms, at 298.93 eV in r²SCAN, which lie from 298.76 to 299.11); its own record has a doubt; its sort is unchecked against measurements. Its energy was slow to settle, probably as electrons drifted into a level that the hole pulls down, so every functional's value may include some or all of that transfer.", "HSE06": -0.87, "PBEsol": -1.04}, {"member": "bare monoclinic ZrO₂(-111)", "note": "1s of C in C5HF6O2, bonded to 3 F and C; counted from free Hhfac's C bonded to 3 F and C (the mean of 2 such atoms, at 298.93 eV in r²SCAN, which lie from 298.76 to 299.11); its sort is unchecked against measurements", "r²SCAN": -1.2, "HSE06": -1.16, "PBEsol": -1.23}, {"member": "bare rutile SnO₂(110)", "note": "1s of C in C5HF6O2, bonded to 3 F and C; counted from free Hhfac's C bonded to 3 F and C (the mean of 2 such atoms, at 298.93 eV in r²SCAN, which lie from 298.76 to 299.11); its sort is unchecked against measurements", "r²SCAN": -0.93, "HSE06": -0.83, "PBEsol": -1.08}, {"member": "bare monoclinic HfO₂(-111)", "note": "1s of C in C5HF6O2, bonded to 3 F and C; the mean of 1 at -1.19 and 1 at -0.78 in r²SCAN; counted from free Hhfac's C bonded to 3 F and C (the mean of 2 such atoms, at 298.93 eV in r²SCAN, which lie from 298.76 to 299.11); its own record has a doubt; its sort is unchecked against measurements. At least one line's energy was slow to settle, probably as electrons drifted into a level that the hole pulls down, so every functional's value may include some or all of that transfer.", "HSE06": -0.95, "PBEsol": -1.03}]}, {"quantity": "shift from free Hhfac's C bonded to H and 2 C, in eV", "methods_and_checks": ["Plane-wave PAW DFT in VASP 6.6.1, as the difference of total energies with and without a core hole, corrected on a surface for the hole's periodic images. Each functional takes the same structure, which r²SCAN+rVV10 in our DFT code relaxed, mostly from a learned potential's proposal. Each element's binding energies are tied to one measured line, so the functionals' agreement on their size shows little, and it's their changes between members that test them. The runs have a frozen core, and on our test molecules r²SCAN's 2p shifts of Al, Si, P and S were on average 6 to 7% larger than all-electron PySCF's, by up to 0.6 eV, and some metals' were off by as large a share or more. A small shift whose initial- and final-state parts nearly cancel can be off by a larger one. A member with unlike atoms of an element gives the sort that its note names. Unless the quantity names an element, that atom can be of another element from one member to the next, as the one that binds comes first. Outside metals each face has its own zero, its vacuum level, so a change of binding energy between faces includes that of their potentials, and spectra wouldn't show it as it stands. Members can differ in their site and coverage, and their own records have the known errors."], "members": [{"member": "bare MgO(100)", "note": "1s of C in C5HF6O2, bonded to H and 2 C; counted from free Hhfac's C bonded to H and 2 C; its own record has a doubt; its sort is unchecked against measurements. Its energy was slow to settle, probably as electrons drifted into a level that the hole pulls down, so every functional's value may include some or all of that transfer.", "r²SCAN": -2.3, "HSE06": -2.33, "PBEsol": -2.31}, {"member": "bare α-Al₂O₃(0001)", "note": "1s of C in C5HF6O2, bonded to H and 2 C; counted from free Hhfac's C bonded to H and 2 C; its own record has a doubt; its sort is unchecked against measurements. Its energy was slow to settle, probably as electrons drifted into a level that the hole pulls down, so every functional's value may include some or all of that transfer. Its values, but for PBEsol's, are from a second start, which stops sooner, with less transfer of electrons, and where a transfer is real the first may be the better."}, {"member": "bare anatase TiO₂(101)", "note": "1s of C in C5HF6O2, bonded to H and 2 C; counted from free Hhfac's C bonded to H and 2 C; its sort is unchecked against measurements", "r²SCAN": -1.53, "HSE06": -1.52, "PBEsol": -1.54}, {"member": "bare Cu₂O(111)", "note": "1s of C in C5HF6O2, bonded to H and 2 C; counted from free Hhfac's C bonded to H and 2 C; its own record has a doubt; its sort is unchecked against measurements. Its energy was slow to settle, probably as electrons drifted into a level that the hole pulls down, so every functional's value may include some or all of that transfer.", "r²SCAN": -2.11, "HSE06": -1.87, "PBEsol": -2.06}, {"member": "bare wurtzite ZnO(10-10)", "note": "1s of C in C5HF6O2, bonded to H and 2 C; counted from free Hhfac's C bonded to H and 2 C; its sort is unchecked against measurements", "r²SCAN": -1.88, "HSE06": -1.86, "PBEsol": -1.94}, {"member": "bare β-Ga₂O₃(010)", "note": "1s of C in C5HF6O2, bonded to H and 2 C, and to Ga of the surface; counted from free Hhfac's C bonded to H and 2 C; its sort is unchecked against measurements", "r²SCAN": -1.35, "HSE06": -1.33, "PBEsol": -1.3}, {"member": "bare bixbyite Y₂O₃(111)", "note": "1s of C in C5HF6O2, bonded to H and 2 C; counted from free Hhfac's C bonded to H and 2 C; its own record has a doubt; its sort is unchecked against measurements. Its energy was slow to settle, probably as electrons drifted into a level that the hole pulls down, so every functional's value may include some or all of that transfer. Its values, but for PBEsol's, are from a second start, which stops sooner, with less transfer of electrons, and where a transfer is real the first may be the better.", "HSE06": -1.39, "PBEsol": -1.51}, {"member": "bare monoclinic ZrO₂(-111)", "note": "1s of C in C5HF6O2, bonded to H and 2 C; counted from free Hhfac's C bonded to H and 2 C; its sort is unchecked against measurements", "r²SCAN": -1.48, "PBEsol": -1.5}, {"member": "bare rutile SnO₂(110)", "note": "1s of C in C5HF6O2, bonded to H and 2 C; counted from free Hhfac's C bonded to H and 2 C; its sort is unchecked against measurements", "r²SCAN": -1.07, "PBEsol": -1.22}, {"member": "bare monoclinic HfO₂(-111)", "note": "1s of C in C5HF6O2, bonded to H and 2 C; counted from free Hhfac's C bonded to H and 2 C; its sort is unchecked against measurements", "r²SCAN": -1.45}]}, {"quantity": "shift from the substrate's own line, of a surface atom that the species has changed, in eV", "methods_and_checks": ["Plane-wave PAW DFT in VASP 6.6.1, as the difference of total energies with and without a core hole, corrected on a surface for the hole's periodic images. Each functional takes the same structure, which r²SCAN+rVV10 in our DFT code relaxed, mostly from a learned potential's proposal. Each element's binding energies are tied to one measured line, so the functionals' agreement on their size shows little, and it's their changes between members that test them. The runs have a frozen core, and on our test molecules r²SCAN's 2p shifts of Al, Si, P and S were on average 6 to 7% larger than all-electron PySCF's, by up to 0.6 eV, and some metals' were off by as large a share or more. A small shift whose initial- and final-state parts nearly cancel can be off by a larger one. A member with unlike atoms of an element gives the sort that its note names. Unless the quantity names an element, that atom can be of another element from one member to the next, as the one that binds comes first. Outside metals each face has its own zero, its vacuum level, so a change of binding energy between faces includes that of their potentials, and spectra wouldn't show it as it stands. Members can differ in their site and coverage, and their own records have the known errors."], "members": [{"member": "bare MgO(100)", "note": "2p3/2 of surface Mg bonded to 5 O, and to O of the species; its sort is unchecked against measurements", "r²SCAN": 0.87, "HSE06": 0.92, "PBEsol": 0.86}, {"member": "bare α-Al₂O₃(0001)", "note": "2p3/2 of surface Al bonded to 3 O, and to O of the species; the mean of 1 at 0.23 and 1 at 0.75 in r²SCAN; its sort is unchecked against measurements", "r²SCAN": 0.49, "HSE06": 0.56, "PBEsol": 0.56}, {"member": "bare anatase TiO₂(101)", "note": "2p3/2 of surface Ti bonded to 5 O, and to O of the species; its own record has a doubt; its sort is unchecked against measurements. Its energy was slow to settle, probably as electrons drifted into a level that the hole pulls down, so every functional's value may include some or all of that transfer.", "HSE06": -0.02}, {"member": "bare Cu₂O(111)", "note": "2p3/2 of surface Cu bonded to O, and to O of the species; its own record has a doubt; its sort is unchecked against measurements", "r²SCAN": 0.26, "HSE06": 0.3, "PBEsol": 0.23}, {"member": "bare wurtzite ZnO(10-10)", "note": "2p3/2 of surface Zn bonded to 3 O, and to O of the species; its sort is unchecked against measurements", "r²SCAN": 0.22, "HSE06": 0.24, "PBEsol": 0.21}, {"member": "bare β-Ga₂O₃(010)", "note": "2p3/2 of surface Ga bonded to 3 O, and to O of the species; its sort is unchecked against measurements", "r²SCAN": 0.33, "HSE06": 0.32, "PBEsol": 0.35}, {"member": "bare bixbyite Y₂O₃(111)", "note": "3d5/2 of surface Y bonded to 5 O, and to 2 O of the species; its sort is unchecked against measurements", "r²SCAN": 0.32, "HSE06": 0.33, "PBEsol": 0.29}, {"member": "bare monoclinic ZrO₂(-111)", "note": "3d5/2 of surface Zr bonded to 6 O, and to O of the species; its sort is unchecked against measurements", "r²SCAN": 0.11, "HSE06": 0.12, "PBEsol": 0.1}, {"member": "bare rutile SnO₂(110)", "note": "3d5/2 of surface Sn bonded to 5 O, and to O of the species; its sort is unchecked against measurements", "r²SCAN": 0.29, "HSE06": 0.3, "PBEsol": 0.27}, {"member": "bare monoclinic HfO₂(-111)", "note": "4f7/2 of surface Hf bonded to 6 O, and to O of the species; its sort is unchecked against measurements", "r²SCAN": -0.15, "HSE06": -0.13, "PBEsol": -0.14}]}]}